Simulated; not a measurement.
{"material": "ScPd₂Ga on AlN(10-10)", "family": "contacts to nitride semiconductors", "design": {"semiconductor": "AlN", "face": "(10-10)", "contact": "ScPd2Ga"}, "name": "ScPd₂Ga on AlN(10-10)", "semiconductor": "AlN", "semiconductor_face": "(10-10)", "contact": "ScPd2Ga", "contact_structure": "relaxed from COD 1523491", "contact_space_group": "Fm-3m", "spin": "none, so any magnetic order is left out", "terminating_element": null, "segregated_element": null, "method": "Periodic cells of alternating semiconductor and contact, each with two interfaces and its own orientation of the contact, which takes the strain. The learned potential PET-MAD chose each cell's endings and arrangement. Our DFT code then relaxed all but the semiconductor's middle in r²SCAN (PAW, 480 eV). A barrier joins r²SCAN's Fermi level to the bulk's HSE06 band edges through the electrostatic potential in that middle, with spin–orbit coupling in the valence edge. It and the interface energy are means of the cell's two interfaces. The interface energy is against the bulk semiconductor and the strained contact, whose strain energy is the learned potential's, at the chemical potentials given, which are in the middle of any range that is left free, and against the pure element for any added atoms. That with no reservoir has each cell at the potentials that favour it least, of those that the two crystals allow. A relaxation has settled once its forces are under 0.12 eV/Å and the next step promises under 0.03 eV, or once they are under 0.35 eV/Å and two steps have gained under 0.03 eV.", "check_against_measurements": {"summary": "This method failed its comparison with measurements on such contacts. Against published electron barriers of 13 contacts on GaN and AlN, it was 1.16 eV off (root mean square), though studies of n-type and p-type layers differ by more than that among themselves. Within one study, the difference between two contacts was 1.00 eV off, which is worse than the 0.42 eV of predicting none. AlGaN₂, BN, most compounds and interface energies are unchecked. That comparison came before the search was made to favour stoichiometric faces, and a rerun of most of its cases was still worse than predicting none. The calculated gaps of GaN and AlN are 3.15 and 5.61 eV, against a measured 3.43 (Liu et al., MRS Proceedings) and 6.02 (Physical Review B 82, 075208, 2010). So these values are this method's, and aren't known to be a real contact's.", "properties": {}}, "notes": ["with one cell, the barrier is that of the arrangement found, and another search could give a different one", "every interface is clean and at 0 K; the search lets the outer 3 to 4 Å of each crystal mix, which for a reactive metal can take up most or all of the contact, as that may be only 11 Å thick", "the search is short and can miss the lowest arrangement, and the barriers have no image lowering or band bending", "the k-mesh is shifted to leave out the zone's centre, so states at a band's very edge aren't sampled; a negative barrier means that the Fermi level lies in the band, and its size is rough", "VASP supplied the band edges' small steps from the k-mesh to the true extrema, and the spin–orbit shift", "in choosing the cells, any more or less N than a stoichiometric face has was priced at whichever end of the semiconductor's range of chemical potentials favours it least"], "electron_barrier_eV": 2.02, "hole_barrier_eV": 3.59, "hse06_band_gap_eV": 5.61, "interface_energy_J_per_m2": 1.43, "interface_energy_with_no_reservoir_J_per_m2": 3.3, "values_are": "means over the cells", "cells_without_a_result": 0, "barrier_standard_error_eV": 0.27, "barrier_standard_error_is": "from the 0.27 eV by which such a contact's cells usually scatter", "chemical_potentials_against_the_elements_eV": {"Al": -1.63, "N": -1.63, "Sc": -1.2, "Pd": -0.6, "Ga": -1.2}, "cells": [{"contact_face": "(100)", "contact_strains_percent": [4.7, -1.9], "area_angstrom2": 61.8, "formula": "Al72Ga9N72Pd26Sc17", "electron_barrier_eV": 2.02, "hole_barrier_eV": 3.59, "interface_energy_J_per_m2": 1.43, "k_mesh": [4, 4, 1], "largest_force_eV_per_angstrom": 0.109, "relaxation_settled": true, "thickest_mixed_layer_angstrom": 0.0, "contact_atoms": 52, "contact_atoms_over_3.6_angstrom_from_the_semiconductors": 37, "structure_from_the_learned_potential": {"lattice_angstrom": [[-6.212, 0.0, 0.0], [-3.106, -9.947, 0.0], [-1.561, -0.741, 38.792]], "species": ["Ga", "Ga", "Ga", "Sc", "Sc", "Sc", "Pd", "Pd", "Pd", "Pd", "Pd", "Pd", "Pd", "Sc", "Sc", "Sc", "Sc", "Al", "Al", "Al", "Al", "N", "N", "N", "N", "N", "N", "N", "N", "Al", "Al", "Al", "Al", "Al", "Al", "N", "Al", "Al", "N", "N", "N", "N", "N", "N", "N", "Al", "Al", "Al", "Al", "Al", "N", "Al", "N", "Al", "N", "Al", "N", "Al", "N", "Al", "N", "Al", "N", "Al", "N", "Al", "N", "Al", "N", "Al", "N", "Al", "N", "Al", "N", "Al", "N", "Al", "N", "Al", "N", "Al", "N", "Al", "N", "Al", "N", "Al", "N", "Al", "N", "Al", "N", "Al", "N", "Al", "N", "Al", "N", "Al", "N", "Al", "N", "Al", "N", "Al", "N", "Al", "N", "Al", "N", "Al", "N", "Al", "N", "Al", "N", "Al", "N", "Al", "N", "Al", "N", "Al", "N", "Al", "N", "Al", "N", "Al", "Al", "Al", "Al", "N", "N", "N", "N", "N", "N", "Al", "N", "Al", "Al", "N", "Al", "Al", "Al", "Al", "N", "Al", "N", "N", "N", "N", "N", "N", "N", "Al", "Al", "Al", "Al", "Sc", "Sc", "Sc", "Sc", "Pd", "Pd", "Pd", "Pd", "Pd", "Pd", "Pd", "Sc", "Sc", "Ga", "Ga", "Sc", "Ga", "Pd", "Pd", "Pd", "Pd", "Pd", "Pd", "Sc", "Sc", "Sc", "Ga", "Ga", "Ga", "Pd", "Pd", "Pd", "Pd", "Pd", "Pd"], "cartesian_positions_angstrom": [[-7.726, -9.591, -16.308], [-1.532, -3.014, -16.141], [-4.675, -6.08, -16.242], [-7.736, -5.928, -16.241], [-4.551, -9.688, -16.219], [-4.771, -3.127, -16.072], [-3.099, -7.721, -15.069], [-6.233, -7.794, -15.043], [-3.123, -1.423, -14.907], [-6.248, -4.545, -13.987], [-3.065, -4.533, -13.961], [-7.965, -9.691, -13.63], [-4.635, -9.528, -13.461], [-1.448, -2.366, -13.045], [-4.654, -6.701, -13.078], [-7.771, -6.989, -12.97], [-4.573, -2.369, -12.863], [-6.188, -0.014, -11.357], [-3.141, -0.013, -11.363], [-6.228, -4.894, -11.307], [-3.085, -4.895, -11.303], [-6.223, -6.857, -11.315], [-3.098, -6.848, -11.307], [-6.201, -1.975, -11.258], [-3.118, -1.966, -11.258], [-4.666, -9.382, -10.398], [-4.657, -4.378, -10.359], [-7.764, -9.364, -10.342], [-1.552, -4.365, -10.338], [-4.66, -7.486, -10.328], [-1.556, -2.475, -10.241], [-7.766, -7.47, -10.267], [-4.667, -2.494, -10.194], [-4.659, -4.984, -8.529], [-1.556, 0.015, -8.538], [-4.66, -6.879, -8.562], [-7.765, -4.967, -8.518], [-4.659, 0.016, -8.513], [-7.765, -6.862, -8.528], [-1.554, -1.884, -8.503], [-4.66, -1.882, -8.48], [-6.209, -4.379, -7.643], [-3.11, -4.379, -7.643], [-3.112, -9.346, -7.644], [-6.209, -9.346, -7.642], [-3.112, -7.454, -7.617], [-6.208, -7.454, -7.617], [-3.103, -2.481, -7.588], [-6.217, -2.481, -7.588], [-3.107, -4.962, -5.82], [-3.108, -6.859, -5.846], [-6.211, -4.962, -5.82], [-6.21, -6.859, -5.845], [-3.108, -9.93, -5.822], [-6.213, -1.882, -5.831], [-6.21, -9.93, -5.821], [-3.105, -1.883, -5.831], [-4.659, -7.446, -4.931], [-4.659, -9.345, -4.931], [-7.765, -7.446, -4.931], [-7.765, -9.345, -4.931], [-1.553, -2.472, -4.931], [-1.553, -4.371, -4.931], [-4.659, -2.472, -4.931], [-4.659, -4.371, -4.931], [-1.553, -4.959, -3.138], [-7.765, -6.858, -3.138], [-4.659, -4.959, -3.138], [-4.659, -6.858, -3.138], [-7.765, -9.932, -3.138], [-4.659, -1.885, -3.138], [-4.659, -9.932, -3.138], [-1.553, -1.885, -3.138], [-3.106, -7.446, -2.242], [-3.106, -9.345, -2.242], [-6.212, -7.446, -2.242], [-6.212, -9.345, -2.242], [-6.212, -2.472, -2.242], [-6.212, -4.371, -2.242], [-3.106, -2.472, -2.242], [-3.106, -4.371, -2.242], [-6.212, -4.959, -0.448], [-6.212, -6.858, -0.448], [-3.106, -4.959, -0.448], [-3.106, -6.858, -0.448], [-6.212, -9.932, -0.448], [-3.106, -1.885, -0.448], [-3.106, -9.932, -0.448], [-6.212, -1.885, -0.448], [-7.765, -7.446, 0.448], [-7.765, -9.345, 0.448], [-4.659, -7.446, 0.448], [-4.659, -9.345, 0.448], [-4.659, -2.472, 0.448], [-4.659, -4.371, 0.448], [-1.553, -2.472, 0.448], [-1.553, -4.371, 0.448], [-4.659, -4.959, 2.242], [-4.659, -6.858, 2.242], [-1.553, -4.959, 2.242], [-7.765, -6.858, 2.242], [-4.659, -9.932, 2.242], [-1.553, -1.885, 2.242], [-7.765, -9.932, 2.242], [-4.659, -1.885, 2.242], [-6.212, -7.446, 3.138], [-6.212, -9.345, 3.138], [-3.106, -7.446, 3.138], [-3.106, -9.345, 3.138], [-3.106, -2.472, 3.138], [-3.106, -4.371, 3.138], [-6.212, -2.472, 3.138], [-6.212, -4.371, 3.138], [-3.106, -4.959, 4.931], [-3.106, -6.858, 4.931], [-6.212, -4.959, 4.931], [-6.212, -6.858, 4.931], [-3.106, -9.932, 4.931], [-6.212, -1.885, 4.931], [-6.212, -9.932, 4.931], [-3.106, -1.885, 4.931], [-4.653, -7.443, 5.82], [-4.657, -9.342, 5.834], [-7.77, -7.443, 5.82], [-7.767, -9.342, 5.834], [-1.552, -2.473, 5.82], [-1.555, -4.37, 5.843], [-4.659, -2.473, 5.82], [-4.658, -4.37, 5.843], [-1.547, 0.005, 7.592], [-4.663, 0.005, 7.592], [-7.766, -4.966, 7.611], [-4.656, -4.966, 7.611], [-7.778, -6.859, 7.642], [-4.644, -6.859, 7.642], [-4.658, -1.892, 7.645], [-1.551, -1.892, 7.645], [-6.212, -9.351, 8.484], [-3.106, -9.336, 8.514], [-6.21, -7.457, 8.478], [-6.212, -4.364, 8.522], [-3.104, -2.498, 8.519], [-6.21, -2.472, 8.531], [-3.105, -4.4, 8.553], [-3.104, -7.44, 8.564], [-3.105, -0.012, 10.21], [-6.21, 0.038, 10.257], [-6.21, -4.998, 10.25], [-6.209, -6.881, 10.262], [-3.103, -5.0, 10.316], [-3.103, -1.895, 10.335], [-6.209, -1.866, 10.374], [-3.103, -6.902, 10.484], [-7.752, -9.424, 11.276], [-4.67, -9.423, 11.275], [-4.662, -4.383, 11.289], [-1.547, -4.382, 11.291], [-1.56, -2.427, 11.3], [-4.645, -2.429, 11.299], [-7.668, -7.465, 11.352], [-4.751, -7.464, 11.351], [-6.202, -9.721, 12.911], [-6.203, -4.444, 12.945], [-6.202, -0.165, 13.034], [-3.095, -4.338, 13.093], [-6.213, -7.054, 13.475], [-4.576, -2.156, 13.955], [-1.623, -2.149, 13.958], [-4.595, -8.775, 14.953], [-7.825, -8.781, 14.951], [-4.695, -5.297, 15.063], [-7.722, -5.295, 15.063], [-3.107, -0.602, 16.174], [-6.208, -3.35, 16.156], [-6.215, -0.424, 16.324], [-3.105, -3.54, 16.198], [-3.102, -7.019, 16.47], [-6.212, -7.106, 16.333], [-4.726, -5.169, 17.871], [-1.554, -1.966, 17.967], [-7.712, -8.824, 17.915], [-4.671, -1.96, 17.97], [-4.712, -8.82, 17.917], [-7.715, -5.151, 17.865], [-6.216, -6.976, 19.291], [-3.121, -3.666, 19.423], [-6.223, -0.343, 19.554], [-6.215, -3.609, 19.407], [-3.11, -0.412, 19.55], [-3.11, -6.942, 19.395], [-7.708, -5.307, 20.842], [-4.706, -2.146, 21.027], [-4.67, -8.506, 20.909], [-1.516, -2.171, 21.062], [-7.742, -8.556, 20.922], [-4.743, -5.262, 20.924]]}, "structure_relaxed_in_r2scan": {"lattice_angstrom": [[-6.212, 0.0, 0.0], [-3.106, -9.947, 0.0], [-1.623, -0.77, 38.891]], "species": ["Ga", "Ga", "Ga", "Sc", "Sc", "Sc", "Pd", "Pd", "Pd", "Pd", "Pd", "Pd", "Pd", "Sc", "Sc", "Sc", "Sc", "Al", "Al", "Al", "Al", "N", "N", "N", "N", "N", "N", "N", "N", "Al", "Al", "Al", "Al", "Al", "Al", "N", "Al", "Al", "N", "N", "N", "N", "N", "N", "N", "Al", "Al", "Al", "Al", "Al", "N", "Al", "N", "Al", "N", "Al", "N", "Al", "N", "Al", "N", "Al", "N", "Al", "N", "Al", "N", "Al", "N", "Al", "N", "Al", "N", "Al", "N", "Al", "N", "Al", "N", "Al", "N", "Al", "N", "Al", "N", "Al", "N", "Al", "N", "Al", "N", "Al", "N", "Al", "N", "Al", "N", "Al", "N", "Al", "N", "Al", "N", "Al", "N", "Al", "N", "Al", "N", "Al", "N", "Al", "N", "Al", "N", "Al", "N", "Al", "N", "Al", "N", "Al", "N", "Al", "N", "Al", "N", "Al", "N", "Al", "Al", "Al", "Al", "N", "N", "N", "N", "N", "N", "Al", "N", "Al", "Al", "N", "Al", "Al", "Al", "Al", "N", "Al", "N", "N", "N", "N", "N", "N", "N", "Al", "Al", "Al", "Al", "Sc", "Sc", "Sc", "Sc", "Pd", "Pd", "Pd", "Pd", "Pd", "Pd", "Pd", "Sc", "Sc", "Ga", "Ga", "Sc", "Ga", "Pd", "Pd", "Pd", "Pd", "Pd", "Pd", "Sc", "Sc", "Sc", "Ga", "Ga", "Ga", "Pd", "Pd", "Pd", "Pd", "Pd", "Pd"], "cartesian_positions_angstrom": [[-7.736, -9.552, -16.281], [-1.521, -2.924, -16.137], [-4.643, -5.988, -16.197], [-7.682, -5.828, -16.238], [-4.536, -9.634, -16.254], [-4.763, -3.07, -16.105], [-3.058, -7.638, -15.13], [-6.254, -7.737, -15.073], [-3.133, -1.378, -14.922], [-6.237, -4.514, -13.973], [-3.114, -4.563, -13.935], [-7.964, -9.637, -13.595], [-4.577, -9.517, -13.49], [-1.517, -2.396, -13.064], [-4.668, -6.701, -13.117], [-7.794, -7.01, -12.969], [-4.614, -2.311, -12.869], [-6.164, -0.005, -11.375], [-3.154, 0.006, -11.412], [-6.224, -4.88, -11.319], [-3.09, -4.881, -11.312], [-6.224, -6.84, -11.293], [-3.096, -6.829, -11.276], [-6.202, -1.956, -11.233], [-3.119, -1.951, -11.248], [-4.665, -9.374, -10.392], [-4.658, -4.364, -10.341], [-7.757, -9.353, -10.305], [-1.551, -4.347, -10.332], [-4.659, -7.482, -10.345], [-1.554, -2.456, -10.255], [-7.764, -7.47, -10.271], [-4.664, -2.484, -10.206], [-4.659, -4.978, -8.547], [-1.556, 0.025, -8.566], [-4.66, -6.874, -8.55], [-7.764, -4.959, -8.54], [-4.656, 0.022, -8.524], [-7.764, -6.852, -8.514], [-1.555, -1.875, -8.494], [-4.658, -1.877, -8.47], [-6.209, -4.375, -7.636], [-3.108, -4.376, -7.636], [-3.113, -9.344, -7.634], [-6.205, -9.344, -7.629], [-3.111, -7.451, -7.626], [-6.207, -7.451, -7.624], [-3.102, -2.477, -7.598], [-6.217, -2.476, -7.599], [-3.106, -4.961, -5.833], [-3.108, -6.859, -5.836], [-6.211, -4.961, -5.833], [-6.21, -6.858, -5.835], [-3.109, -9.929, -5.834], [-6.213, -1.883, -5.822], [-6.209, -9.93, -5.832], [-3.105, -1.883, -5.821], [-4.659, -7.446, -4.931], [-4.659, -9.345, -4.931], [-7.765, -7.446, -4.931], [-7.765, -9.345, -4.931], [-1.553, -2.472, -4.931], [-1.553, -4.371, -4.931], [-4.659, -2.472, -4.931], [-4.659, -4.371, -4.931], [-1.553, -4.959, -3.138], [-7.765, -6.858, -3.138], [-4.659, -4.959, -3.138], [-4.659, -6.858, -3.138], [-7.765, -9.932, -3.138], [-4.659, -1.885, -3.138], [-4.659, -9.932, -3.138], [-1.553, -1.885, -3.138], [-3.106, -7.446, -2.242], [-3.106, -9.345, -2.242], [-6.212, -7.446, -2.242], [-6.212, -9.345, -2.242], [-6.212, -2.472, -2.242], [-6.212, -4.371, -2.242], [-3.106, -2.472, -2.242], [-3.106, -4.371, -2.242], [-6.212, -4.959, -0.448], [-6.212, -6.858, -0.448], [-3.106, -4.959, -0.448], [-3.106, -6.858, -0.448], [-6.212, -9.932, -0.448], [-3.106, -1.885, -0.448], [-3.106, -9.932, -0.448], [-6.212, -1.885, -0.448], [-7.765, -7.446, 0.448], [-7.765, -9.345, 0.448], [-4.659, -7.446, 0.448], [-4.659, -9.345, 0.448], [-4.659, -2.472, 0.448], [-4.659, -4.371, 0.448], [-1.553, -2.472, 0.448], [-1.553, -4.371, 0.448], [-4.659, -4.959, 2.242], [-4.659, -6.858, 2.242], [-1.553, -4.959, 2.242], [-7.765, -6.858, 2.242], [-4.659, -9.932, 2.242], [-1.553, -1.885, 2.242], [-7.765, -9.932, 2.242], [-4.659, -1.885, 2.242], [-6.212, -7.446, 3.138], [-6.212, -9.345, 3.138], [-3.106, -7.446, 3.138], [-3.106, -9.345, 3.138], [-3.106, -2.472, 3.138], [-3.106, -4.371, 3.138], [-6.212, -2.472, 3.138], [-6.212, -4.371, 3.138], [-3.106, -4.959, 4.931], [-3.106, -6.858, 4.931], [-6.212, -4.959, 4.931], [-6.212, -6.858, 4.931], [-3.106, -9.932, 4.931], [-6.212, -1.885, 4.931], [-6.212, -9.932, 4.931], [-3.106, -1.885, 4.931], [-4.651, -7.443, 5.832], [-4.657, -9.344, 5.822], [-7.772, -7.443, 5.832], [-7.766, -9.344, 5.822], [-1.552, -2.474, 5.834], [-1.555, -4.371, 5.833], [-4.66, -2.474, 5.834], [-4.657, -4.371, 5.833], [-1.547, 0.011, 7.601], [-4.664, 0.011, 7.601], [-7.768, -4.962, 7.622], [-4.655, -4.962, 7.622], [-7.782, -6.856, 7.629], [-4.64, -6.856, 7.629], [-4.659, -1.888, 7.638], [-1.552, -1.888, 7.638], [-6.212, -9.346, 8.47], [-3.106, -9.327, 8.498], [-6.212, -7.45, 8.482], [-6.212, -4.355, 8.508], [-3.106, -2.491, 8.542], [-6.212, -2.465, 8.552], [-3.106, -4.394, 8.546], [-3.105, -7.428, 8.596], [-3.105, 0.001, 10.218], [-6.211, 0.053, 10.26], [-6.211, -4.994, 10.256], [-6.211, -6.865, 10.223], [-3.105, -4.994, 10.339], [-3.106, -1.88, 10.327], [-6.211, -1.848, 10.359], [-3.105, -6.892, 10.48], [-7.756, -9.401, 11.247], [-4.667, -9.401, 11.246], [-4.666, -4.36, 11.267], [-1.544, -4.359, 11.268], [-1.56, -2.41, 11.313], [-4.651, -2.41, 11.313], [-7.639, -7.449, 11.372], [-4.783, -7.45, 11.371], [-6.22, -9.704, 12.911], [-6.204, -4.466, 12.944], [-6.219, -0.153, 13.024], [-3.098, -4.309, 13.136], [-6.206, -7.054, 13.479], [-4.595, -2.146, 13.954], [-1.619, -2.145, 13.958], [-4.606, -8.822, 14.959], [-7.82, -8.824, 14.963], [-4.716, -5.256, 15.086], [-7.691, -5.266, 15.083], [-3.11, -0.617, 16.206], [-6.215, -3.323, 16.196], [-6.215, -0.418, 16.336], [-3.096, -3.517, 16.17], [-3.102, -7.015, 16.462], [-6.208, -7.114, 16.279], [-4.704, -5.163, 17.905], [-1.541, -1.912, 18.039], [-7.699, -8.788, 17.942], [-4.692, -1.915, 18.049], [-4.716, -8.78, 17.924], [-7.753, -5.176, 17.905], [-6.208, -6.945, 19.331], [-3.125, -3.632, 19.462], [-6.213, -0.288, 19.609], [-6.223, -3.603, 19.435], [-3.113, -0.353, 19.606], [-3.115, -6.935, 19.428], [-7.692, -5.3, 20.879], [-4.747, -2.132, 21.094], [-4.656, -8.476, 20.95], [-1.516, -2.115, 21.091], [-7.74, -8.495, 20.97], [-4.729, -5.225, 20.95]]}}], "notes_on_the_results": {"notes": ["the search could add or remove atoms at the chemical potentials given, as if from a reservoir, and the interface energy includes what that gained; had the two crystals been their only source, with pure elements left over, the same cells would give 3.30 J/m², or less if those elements reacted in turn"]}, "run_times": ["structure search with the learned potential PET-MAD (196 atoms): 1,027 s on 16 vCPUs (AMD EPYC).", "r²SCAN relaxation in our DFT code (196 atoms): 296 s on 16 vCPUs (AMD EPYC).", "r²SCAN single point in our DFT code (196 atoms): 765 s on 16 vCPUs (AMD EPYC)."]}